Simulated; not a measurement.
{"formula": "SnV3O9", "space_group": "Cc", "property": "surface energy and band edges", "of": {"face": "(0 0 1)", "terminations": ["O, with 2 O at 0.56 Å and V at 0.69 Å beneath it as cut", "SnO, with O at 0.78 Å and 2 O at 1.36 Å beneath it as cut"]}, "method": {"name": "r²SCAN+U (U = 1 eV on V) on a slab, with HSE06 for the band edges that are marked so", "program": "dft"}, "notes": ["The cut breaks 5.9 Sn–O (2.03 to 2.06 Å) and 2.0 V–O (1.71 Å) bonds per nm², for the two new faces together.", "The slab's two sides differ, so its energy and stress are their means, and any pair of numbers is in the order of the terminations.", "The slab is bare and stoichiometric. A learned potential (PET-OMat) chose its cut and starting positions, from which r²SCAN+U relaxed it, with its middle held.", "The values leave out spin–orbit coupling.", "The remaining notes are on the crystal's structure and ground state.", "r²SCAN+U can choose the wrong magnetic order, or give one to a crystal that really has none.", "A U can give moments to a compound with one d electron that really has none, as it does the metal SrVO₃, and VO₂, whose ions really pair."], "caution": "Some of these results are doubtful; see the notes after them.", "structure": {"cell": {"a": 14.309, "b": 7.105, "c": 10.277, "beta": 126.4}, "sites": [["Sn", "4a", 0, 0.2454, 0], ["V", "4a", 0.127, 0.4051, 0.8166], ["V", "4a", 0.2528, 0.0352, 0.7539], ["V", "4a", 0.3676, 0.3997, 0.6778], ["O", "4a", 0.0189, 0.3616, 0.8359], ["O", "4a", 0.0951, 0.4582, 0.1597], ["O", "4a", 0.1479, 0.0941, 0.0941], ["O", "4a", 0.1921, 0.1821, 0.8156], ["O", "4a", 0.25, 0.4954, 0.504], ["O", "4a", 0.3235, 0.1726, 0.6962], ["O", "4a", 0.35, 0.1086, 0.4078], ["O", "4a", 0.4051, 0.4693, 0.3385], ["O", "4a", 0.4786, 0.3739, 0.6631]], "relaxed_in": "r²SCAN+U (U = 1 eV on V)", "starting_structure": "a calculated one from the Alexandria database", "slab": {"atoms": 78, "thickness_A": 24.8, "surface_cell": {"a": 7.1, "b": 7.99, "gamma": 116.4}}}, "values": {"mean_surface_energy_J_per_m2": null, "ionisation_energy_eV": null, "electron_affinity_eV": null}, "ground_state": {"method": "r²SCAN+U", "program": "dft", "energy_above_hull_meV_per_atom": 38, "magnetic_order": "ferromagnetic", "kind_of_order_is_decided_in_this_method": false}, "notes_on_the_results": {"notes": ["Those differ slightly, which adds to the error of any difference between the runs, and can by itself fail a check.", "The slab, or the cell that it's set against, may not have kept the crystal's state of spins and orbitals, since the slab has under a quarter of that cell's gap. So its figures are unreliable, and none is given as a value.", "In the slab's middle, the orbitals that have a U started from the crystal's own filling. Near its faces they went on from a thinner slab's, which had started from that too. The free atoms were slightly shaken. Some or all of the outer V ions ended in another filling than the crystal's. The outer ions' other fillings weren't searched, and one may lie lower.", "The remaining notes are on the crystal's structure and ground state.", "The magnetic order is undecided, since the lowest states are too close to rank with confidence."], "on_the_method": {"known_error": "None applies, since it gives no value."}}, "run_times": {"this_property": ["The learned potential PET-OMat, first guess at the structure, which DFT may not use (26 atoms): 10 s on 4 vCPUs (Intel Xeon).", "The learned potential PET-OMat, screening and relaxations of candidate slabs, 5 runs: from 1.7 min (at most 96 atoms, 1 face) to 9.8 min (at most 96 atoms, 12 faces) on 16 vCPUs, summing to 20 min.", "r²SCAN+U single point, 21 runs (spin-polarised): from 33 s (26 atoms, 80 k-points) to 23 min (78 atoms, 42 k-points, cell with vacuum) on 16 vCPUs (AMD EPYC), summing to 2.0 h.", "r²SCAN+U single point (78 atoms, 16 k-points, spin-polarised, cell with vacuum): 47 min on 16 vCPUs (AMD EPYC).", "r²SCAN+U single point (78 atoms, 56 k-points, spin-polarised, cell with vacuum): 42 min on 32 vCPUs (Intel Xeon).", "r²SCAN+U relaxation in a fixed cell, 13 runs (spin-polarised): from 1.9 min (26 atoms, 80 k-points, 9 steps) to 20 min (78 atoms, 30 k-points, cell with vacuum, 9 steps) on 16 vCPUs (AMD EPYC), summing to 76 min.", "HSE06 single point with band energies (26 atoms, 18 k-points, bands at 2 k-points, spin-polarised): 1.9 min on 16 vCPUs (AMD EPYC).", "r²SCAN+U single point with band energies (26 atoms, 18 k-points, bands at 1 k-point, spin-polarised): 31 s on 4 vCPUs (AMD EPYC).", "r²SCAN+U single point with band energies, 2 runs (spin-polarised): 18 s (26 atoms, 48 k-points, bands at 1 k-point) and 4.6 min (78 atoms, 16 k-points, bands at 17 k-points, cell with vacuum) on 16 vCPUs (AMD EPYC).", "HSE06 single point (52 atoms, 9 k-points, spin-polarised, cell with vacuum): 2.0 h on 16 vCPUs (AMD EPYC).", "Together these used 127 vCPU-hours.", "These runs were for 5 cuts of its faces together."]}}